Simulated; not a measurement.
{"material": "amorphous SiO₂/largely crystalline HfO₂ with an oxide layer of 75% Te and 25% Dy", "family": "dipole layers between amorphous silica and largely crystalline hafnia", "design": {"dopant": "Te", "codopant": "Dy", "share": 25}, "added_cations_1e14_per_cm2": {"Dy": 1.81, "Te": 5.44}, "method": "Learned potentials made this structure. NEP89 quenched the two films, and PET-MAD relaxed them, and then, with every mass set to 25 u, melted the middle of the stack at 5000 K, held it at 3200 K for 4.5 ps, cooled it to 1400 K in 9 ps and then to 100 K, and relaxed it. r²SCAN in our DFT code at 500 eV (PAW, Γ point, dipole correction) then relaxed it for up to 12 steps, towards 0.12 eV/Å. Atoms tagged 0 stayed where the potentials put them, and those tagged 2 moved as one body. The undoped stacks' and crystalline oxides' values were calculated beforehand in our DFT code, with the same PAW files. A threshold shift is the vacuum step of a blank, which is the same stack with a layer of HfO₂, less this stack's. The learned potential is poor for open 4f shells, so it melted Y in place of Dy, and only the DFT relaxation tells the two apart. There Dy is trivalent, with its 4f electrons held in the core, so their levels are left out of the gap.", "check_against_measurements": "This method missed its check: for six elements, differences between mean shifts were 0.32 V off, where 0.25 was allowed and predicting no change gives 0.44. That supports a large change's direction, and not its size. The other quantities are unchecked. Measured with Dy alone, in other stacks: about −0.25 V from a 1 nm cap, of which an unknown share reached the interface (Van Elshocht et al., Journal of Vacuum Science and Technology B 27, 209, 2009). No measured shift was compared for Te.", "limits": "There is no silicon channel, gate metal or fixed charge, and the layer was put at the interface by hand. The potentials have no explicit long-range electrostatics. PET-MAD's energies favour large dipoles more than r²SCAN's do, so it probably exaggerates differences between layers. The slab's free faces can set its gap. The melt's height is fixed by an assumed volume for each oxide, which the added thickness mostly repeats.", "note": "This is one small glass. Its step scatters from glass to glass by 0.6 to 1.2 V, depending on the layer, so only the mean of many is a prediction. A state's shares are as our DFT code divides it among the atoms, and another division would give other shares.", "caution": "Some of these results are doubtful; see the notes after them.", "zero_of_the_shifts": "The blank only adds HfO₂ to HfO₂, which should shift nothing, yet its vacuum step lies 0.26 ± 0.05 V from that of the stack with no layer, for an unknown cause. So the zero of these shifts is unsure by about that much, and those from the blank were mostly more negative than the measured ones.", "threshold_shift_of_all_cells_V": {"mean": -0.775, "standard_error": 0.076, "cells": 127, "mean_from_the_stack_with_no_layer": -0.503}, "r2SCAN": {"vacuum_step_hafnia_less_silica_eV": -0.667, "slab_gap_eV": 3.625, "highest_filled_state_shares": {"O": 0.95, "Si": 0.0, "Hf": 0.04, "Dy": 0.0, "Te": 0.0}, "lowest_empty_state_shares": {"O": 0.45, "Si": 0.04, "Hf": 0.0, "Dy": 0.0, "Te": 0.51}, "threshold_shift_V": -0.672, "largest_force_left_eV_per_angstrom": 0.084, "dopants": {"Dy": {"effective_coordination_number": 5.07, "oxygen_bond_angstrom": 2.247, "share_of_its_oxygens_on_Si": 0.2, "share_of_its_oxygens_on_Hf": 0.7}, "Te": {"effective_coordination_number": 3.16, "oxygen_bond_angstrom": 1.918, "share_of_its_oxygens_on_Si": 0.37, "share_of_its_oxygens_on_Hf": 0.47}}, "Si_O_Si_bridges": 43, "oxygens_on_one_Si": 10, "O_O_bonds": 0}, "structure_from_the_learned_potentials": {"cell_angstrom": [10.5, 10.5, 30.0], "elements": "O Si O O O O Si O O O Si O O O Si O O Si O Si O Si O O O Si O Si Si O Si Si O O O O Si O O O O O Si O O O O O Si Si Si Si O O O O O O O O Si O O Si Si Si O O Si O Si O Hf O O O Hf Hf Hf O O O Hf Hf O O O Hf Hf O O Hf O O O O Hf O O Hf Hf Hf O O O O O O Hf O Hf O O O O O Hf O Hf Hf O Hf O Hf O O O O O O Hf O Hf O O O O O Hf Hf O O O O Dy O O O O O O O Te Dy Te O O Te O Te O Te Te O O O O", "tags": "10101111011001011011101010001011110111000010000100101010010000010110110022222221112212211212111112211222112221112121212121212121221122121211121111111111111111111111111", "positions_angstrom": [[6.875, 2.655, 11.001], [9.276, 6.598, 8.833], [2.586, 0.377, 11.21], [2.996, 5.014, 5.116], [7.194, 6.158, 14.689], [7.6, 0.176, 11.003], [9.095, 9.286, 14.682], [10.387, 0.106, 11.578], [1.563, 6.036, 6.847], [8.367, 6.349, 10.169], [1.227, 1.05, 11.897], [9.256, 2.443, 7.401], [2.486, 1.594, 8.841], [1.174, 6.963, 12.707], [8.118, 1.306, 7.29], [1.079, 2.421, 11.04], [6.188, 8.101, 10.69], [5.619, 5.34, 8.387], [0.369, 4.548, 13.548], [3.432, 0.621, 9.843], [4.095, 0.515, 19.339], [3.418, 9.474, 7.37], [1.447, 0.388, 19.052], [8.483, 7.932, 8.315], [4.018, 7.139, 12.332], [4.455, 5.193, 5.819], [5.246, 6.572, 5.457], [1.819, 4.564, 6.184], [6.823, 6.582, 10.646], [4.248, 5.209, 7.477], [1.221, 5.352, 12.457], [0.355, 3.624, 10.303], [1.695, 9.208, 14.218], [9.259, 3.551, 10.665], [0.328, 7.123, 8.78], [6.844, 6.315, 12.217], [6.647, 7.652, 15.214], [2.984, 3.839, 15.037], [0.644, 3.569, 8.688], [4.739, 2.2, 7.533], [10.146, 8.079, 6.406], [4.772, 8.794, 6.795], [8.841, 0.29, 12.081], [6.522, 4.073, 7.868], [7.016, 1.912, 6.256], [3.622, 9.763, 8.973], [6.17, 6.789, 7.915], [5.021, 1.004, 10.205], [5.922, 2.996, 6.777], [5.887, 7.631, 6.542], [6.65, 1.256, 10.18], [8.675, 8.676, 6.889], [8.802, 1.822, 12.646], [8.685, 10.321, 6.938], [0.862, 5.042, 10.906], [0.257, 4.085, 6.081], [2.465, 3.141, 6.705], [9.968, 10.469, 15.338], [2.119, 8.528, 7.224], [7.323, 1.287, 8.705], [10.026, 3.853, 7.534], [3.101, 0.407, 6.637], [5.366, 3.873, 5.517], [8.218, 3.084, 11.814], [0.922, 7.451, 7.286], [6.821, 5.249, 13.385], [7.9, 4.123, 13.018], [9.201, 5.213, 7.935], [1.049, 7.705, 14.14], [5.779, 5.496, 9.982], [3.167, 1.871, 7.385], [7.318, 8.254, 6.052], [9.662, 2.331, 23.354], [8.307, 9.335, 24.815], [3.056, 5.831, 24.824], [8.306, 5.83, 24.816], [9.675, 5.83, 23.347], [7.005, 4.078, 24.453], [9.674, 9.332, 23.346], [9.389, 7.644, 19.314], [9.362, 0.443, 19.139], [3.175, 5.636, 17.33], [1.76, 7.58, 24.454], [7.012, 7.581, 24.446], [9.364, 5.865, 21.266], [8.248, 0.595, 22.864], [5.857, 2.333, 24.882], [0.012, 5.955, 19.519], [7.98, 7.592, 20.733], [2.998, 4.073, 22.873], [9.626, 4.147, 19.293], [1.752, 0.583, 24.461], [8.454, 9.758, 13.255], [3.962, 7.886, 18.995], [4.022, 3.699, 19.078], [9.441, 3.792, 16.052], [5.354, 9.372, 19.602], [0.604, 2.331, 24.884], [5.527, 4.078, 23.069], [5.383, 2.127, 19.476], [3.039, 4.095, 20.807], [4.422, 5.831, 23.352], [0.279, 4.078, 23.071], [5.867, 5.836, 24.874], [0.626, 8.896, 17.169], [9.391, 2.268, 21.178], [3.011, 7.583, 22.87], [5.526, 0.585, 23.07], [4.41, 2.332, 23.361], [5.409, 4.457, 16.32], [2.647, 0.604, 20.711], [1.56, 2.852, 17.139], [5.868, 9.33, 24.876], [4.874, 2.059, 17.174], [5.537, 7.583, 23.058], [1.623, 9.288, 20.977], [7.005, 0.584, 24.453], [6.906, 3.263, 18.377], [4.422, 9.333, 23.354], [0.188, 9.35, 19.476], [3.048, 2.334, 24.842], [2.884, 7.533, 20.705], [8.249, 4.072, 22.865], [8.201, 4.005, 20.733], [0.615, 5.834, 24.878], [4.157, 9.242, 21.236], [3.056, 9.334, 24.826], [6.891, 2.443, 20.812], [0.278, 0.585, 23.07], [2.997, 0.595, 22.875], [3.358, 3.712, 17.122], [1.654, 5.557, 20.585], [1.754, 4.078, 24.46], [8.299, 2.333, 24.833], [3.09, 9.071, 16.502], [0.289, 7.582, 23.061], [5.774, 7.353, 16.528], [8.262, 7.583, 22.86], [8.071, 0.577, 20.689], [2.314, 7.407, 17.3], [9.4, 9.365, 21.192], [0.614, 9.328, 24.877], [1.74, 2.502, 20.553], [1.43, 7.557, 19.169], [0.231, 2.219, 18.975], [1.716, 6.812, 15.311], [9.962, 7.939, 14.387], [2.804, 4.872, 12.617], [6.593, 0.476, 19.178], [6.849, 9.286, 21.024], [5.371, 4.513, 13.52], [7.107, 5.715, 20.141], [1.518, 10.11, 15.963], [0.804, 2.931, 14.881], [9.438, 5.654, 16.181], [4.223, 2.306, 21.245], [1.361, 1.438, 13.44], [6.198, 6.245, 18.184], [5.785, 8.335, 14.017], [3.758, 5.386, 14.163], [7.862, 8.662, 15.564], [6.469, 2.934, 16.58], [5.056, 8.616, 12.233], [7.966, 5.793, 17.475], [0.32, 5.874, 17.472], [4.107, 5.87, 21.237], [6.728, 7.915, 18.948]]}, "structure_after_r2SCAN": {"cell_angstrom": [10.5, 10.5, 30.0], "elements": "O Si O O O O Si O O O Si O O O Si O O Si O Si O Si O O O Si O Si Si O Si Si O O O O Si O O O O O Si O O O O O Si Si Si Si O O O O O O O O Si O O Si Si Si O O Si O Si O Hf O O O Hf Hf Hf O O O Hf Hf O O O Hf Hf O O Hf O O O O Hf O O Hf Hf Hf O O O O O O Hf O Hf O O O O O Hf O Hf Hf O Hf O Hf O O O O O O Hf O Hf O O O O O Hf Hf O O O O Dy O O O O O O O Te Dy Te O O Te O Te O Te Te O O O O", "tags": "10101111011001011011101010001011110111000010000100101010010000010110110022222221112212211212111112211222112221112121212121212121221122121211121111111111111111111111111", "positions_angstrom": [[6.914, 2.56, 11.044], [9.276, 6.598, 8.833], [2.613, 0.288, 11.172], [2.996, 5.014, 5.116], [7.283, 5.976, 14.643], [7.618, 0.077, 11.002], [9.251, 9.082, 14.688], [10.4, -0.054, 11.47], [1.563, 6.036, 6.847], [8.369, 6.342, 10.159], [1.223, 0.892, 11.827], [9.256, 2.443, 7.401], [2.486, 1.594, 8.841], [1.294, 6.778, 12.654], [8.118, 1.306, 7.29], [1.053, 2.28, 11.007], [6.196, 8.047, 10.791], [5.619, 5.34, 8.387], [0.541, 4.352, 13.578], [3.454, 0.616, 9.834], [4.258, -0.018, 19.177], [3.418, 9.474, 7.37], [1.615, -0.14, 18.873], [8.483, 7.932, 8.315], [4.093, 7.009, 12.446], [4.455, 5.193, 5.819], [5.246, 6.572, 5.457], [1.819, 4.564, 6.184], [6.831, 6.536, 10.668], [4.248, 5.209, 7.477], [1.351, 5.166, 12.457], [0.372, 3.523, 10.296], [1.874, 8.962, 14.233], [9.277, 3.457, 10.632], [0.328, 7.123, 8.78], [6.904, 6.173, 12.208], [6.776, 7.454, 15.211], [3.162, 3.441, 14.895], [0.644, 3.569, 8.688], [4.739, 2.2, 7.533], [10.146, 8.079, 6.406], [4.772, 8.794, 6.795], [8.888, 0.144, 12.061], [6.522, 4.073, 7.868], [7.016, 1.912, 6.256], [3.622, 9.763, 8.973], [6.17, 6.789, 7.915], [5.043, 0.977, 10.2], [5.922, 2.996, 6.777], [5.887, 7.631, 6.542], [6.677, 1.186, 10.195], [8.675, 8.676, 6.889], [8.881, 1.682, 12.614], [8.685, 10.321, 6.938], [0.928, 4.896, 10.922], [0.257, 4.085, 6.081], [2.465, 3.141, 6.705], [10.144, 10.214, 15.406], [2.119, 8.528, 7.224], [7.323, 1.287, 8.705], [10.026, 3.853, 7.534], [3.101, 0.407, 6.637], [5.366, 3.873, 5.517], [8.291, 2.958, 11.81], [0.922, 7.451, 7.286], [6.907, 5.08, 13.346], [8.042, 4.004, 13.014], [9.201, 5.213, 7.935], [1.195, 7.478, 14.102], [5.767, 5.485, 9.979], [3.167, 1.871, 7.385], [7.318, 8.254, 6.052], [9.796, 1.774, 23.191], [8.441, 8.778, 24.652], [3.19, 5.274, 24.662], [8.44, 5.274, 24.653], [9.809, 5.273, 23.184], [7.139, 3.522, 24.291], [9.808, 8.775, 23.183], [9.556, 7.114, 19.155], [9.525, -0.093, 19.001], [3.373, 5.178, 17.128], [1.894, 7.024, 24.292], [7.146, 7.025, 24.283], [9.514, 5.322, 21.088], [8.382, 0.038, 22.701], [5.991, 1.776, 24.72], [0.157, 5.414, 19.333], [8.149, 7.074, 20.584], [3.132, 3.516, 22.71], [9.771, 3.619, 19.12], [1.886, 0.026, 24.299], [8.593, 9.633, 13.28], [4.126, 7.349, 18.848], [4.199, 3.196, 18.926], [9.521, 3.395, 15.898], [5.518, 8.848, 19.46], [0.738, 1.774, 24.721], [5.661, 3.522, 22.907], [5.543, 1.595, 19.314], [3.186, 3.546, 20.655], [4.556, 5.274, 23.189], [0.413, 3.522, 22.908], [6.001, 5.279, 24.711], [0.806, 8.439, 17.067], [9.541, 1.734, 20.995], [3.145, 7.026, 22.707], [5.66, 0.028, 22.907], [4.544, 1.776, 23.198], [5.663, 3.945, 16.167], [2.807, 0.068, 20.548], [1.755, 2.444, 17.041], [6.002, 8.773, 24.713], [5.06, 1.57, 17.01], [5.671, 7.026, 22.895], [1.772, 8.758, 20.813], [7.139, 0.027, 24.29], [7.096, 2.725, 18.227], [4.556, 8.776, 23.191], [0.343, 8.818, 19.324], [3.182, 1.777, 24.68], [3.042, 6.984, 20.553], [8.383, 3.515, 22.702], [8.344, 3.471, 20.562], [0.749, 5.278, 24.715], [4.302, 8.691, 21.074], [3.19, 8.777, 24.663], [7.032, 1.907, 20.662], [0.412, 0.029, 22.908], [3.131, 0.038, 22.712], [3.572, 3.247, 16.98], [1.8, 4.979, 20.376], [1.888, 3.521, 24.298], [8.433, 1.776, 24.67], [3.289, 8.697, 16.482], [0.423, 7.025, 22.898], [5.906, 7.052, 16.499], [8.396, 7.026, 22.698], [8.216, 0.045, 20.533], [2.54, 6.975, 17.194], [9.538, 8.809, 21.033], [0.748, 8.772, 24.714], [1.887, 1.954, 20.4], [1.595, 7.013, 19.021], [0.371, 1.694, 18.857], [1.885, 6.522, 15.208], [10.11, 7.739, 14.345], [2.93, 4.672, 12.563], [6.755, -0.053, 19.022], [6.996, 8.769, 20.89], [5.485, 4.288, 13.403], [7.255, 5.172, 19.954], [1.728, 9.756, 16.017], [0.932, 2.634, 14.846], [9.553, 5.25, 16.016], [4.364, 1.754, 21.074], [1.373, 1.179, 13.378], [6.362, 5.758, 18.04], [5.931, 8.227, 14.046], [3.879, 5.056, 14.138], [8.012, 8.441, 15.558], [6.678, 2.404, 16.433], [5.073, 8.505, 12.349], [8.132, 5.372, 17.338], [0.456, 5.382, 17.275], [4.244, 5.322, 21.075], [6.897, 7.392, 18.846]]}, "notes_on_the_results": {"known_limit": "Where our DFT code holds a lanthanide's 4f shell in the core, it uses pslibrary's PAW files with an added f projector. That projector was set by agreement with VASP, so a repeat in VASP isn't wholly independent. "}, "run_times": ["melt and quench of 2 cells with the learned potential PET-MAD, 64 runs (167 atoms): 2,079 to 9,464 s each on 4 vCPUs (AMD EPYC, Intel Xeon).", "r²SCAN relaxation in our DFT code, 127 runs (167 atoms): 166 to 764 s each on 16 vCPUs (AMD EPYC, Intel Xeon).", "HSE06 single point in our DFT code, 4 runs (167 atoms): 463 to 773 s each on 16 vCPUs (AMD EPYC)."]}